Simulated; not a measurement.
{"formula": "Sc2FePt9", "space_group": "P4/mmm", "property": "relaxed structure and formation energy", "method": {"name": "r²SCAN", "program": "our DFT code", "known_error": "On magnetic metals in our tests, it missed measured formation enthalpies by 0.08 eV per atom and volumes by 2% on average. Its competing phases and elements may have used any of our builds. Put on one zero, their energies agreed within 0.13 meV per atom in nine of ten, but about one magnetic run in fifty ended in another state."}, "notes": ["A learned potential took the relaxation's first steps, and DFT finished it. No distortion of lower symmetry was looked for, except any that an order of spins or orbitals brings, so the crystal may be unstable against one.", "The values with spin–orbit coupling rest on a further run, with no atom moved and the spins started along c. All the others leave it out. In our tests on six compounds, our DFT code and VASP differed by 0.01 eV per atom on average in the coupling's effect on the formation energy.", "The hull is built from a list of measured and predicted phases of these elements, in the same method. Most of those were relaxed by a learned potential and then loosely by DFT, which in a few left the potential's cell as it was.", "In our tests the cohesive energies of 22 transition metals missed by 0.4 eV per atom on average, and a compound carries its elements' errors in proportion.", "The states at the Fermi level are averaged over about 0.1 eV.", "A label such as Pt1 counts that element's sites, in the structure's order.", "The formation energy is relative to hcp Sc (ferromagnetic in r²SCAN, unlike the real metal; the moments lower that metal by about 40 meV per Sc atom), ferromagnetic bcc Fe and fcc Pt.", "Our list of phases has no other structure of this formula, so none was compared.", "r²SCAN puts the magnetic metals Cr, Fe and Co too low in energy beside many of their compounds, so one that has been made can seem unstable, most of all where that element is among its competing phases. In our tests, the formation energies of CoSb, Co₂P, Zr₂Co, HfCo₂, FeGe, FeSi and Cr₃Si lay about 0.1 to 0.2 eV per atom above measured ones, but those of Pt's alloys with Cr or Fe (CrPt₃, FePt, FePt₃ and Fe₃Pt) lay about as far below.", "r²SCAN can give a metal moments that are too large, or that the real one lacks, and can choose the wrong order."], "structure": {"cell": {"a": 3.952, "c": 11.832}, "sites": [["Sc", "2g", 0, 0, 0.3311], ["Fe", "1a", 0, 0, 0], ["Pt", "1c", 0.5, 0.5, 0], ["Pt", "2e", 0, 0.5, 0.5], ["Pt", "2h", 0.5, 0.5, 0.3304], ["Pt", "4i", 0, 0.5, 0.1601]], "relaxed_in": "r²SCAN", "before_relaxation": {"source": "a calculated one from the Alexandria database", "space_group": "P4/mmm", "cell": {"a": 3.984, "c": 11.917}, "sites": [["Sc", "2g", 0, 0, 0.3311], ["Fe", "1a", 0, 0, 0], ["Pt", "1c", 0.5, 0.5, 0], ["Pt", "2e", 0, 0.5, 0.5], ["Pt", "2h", 0.5, 0.5, 0.3305], ["Pt", "4i", 0, 0.5, 0.1601]]}}, "values": {"formation_energy_eV_per_atom": -0.841, "energy_above_hull_meV_per_atom": 4, "cohesive_energy_eV_per_atom": 6.16, "band_gap_eV": 0.0, "states_at_fermi_level_per_eV_per_atom": 0.62, "unenhanced_sommerfeld_coefficient_mJ_per_K2_per_mol_of_atoms": 1.47, "density_g_per_cm3": 17.09, "volume_Å3_per_atom": 15.4, "magnetic_order": "ferromagnetic", "kind_of_order_is_decided_in_this_method": true, "net_moment_μB_per_formula_unit": 5.13, "formation_energy_with_spin_orbit_eV_per_atom": -0.813, "band_gap_with_spin_orbit_eV": 0.0, "states_at_fermi_level_with_spin_orbit_per_eV_per_atom": 0.64, "dimensions_of_bonding": 3, "is_polar": false, "nearest_neighbours_Å": {"Fe–Pt": 2.74, "Pt–Pt": 2.74, "Sc–Pt": 2.79}, "neighbours": {"Sc": "12 Pt (4 at 2.79, 4 at 2.81 and 4 at 2.83 Å) [cuboctahedron]", "Fe": "12 Pt (8 at 2.74 and 4 at 2.79 Å) [cuboctahedron]", "Pt1": "8 Pt at 2.74 Å and 4 Fe at 2.79 Å [cuboctahedron]", "Pt2": "8 Pt (4 at 2.79 and 4 at 2.82 Å) and 4 Sc at 2.81 Å [cuboctahedron]", "Pt3": "4 Sc at 2.79 Å and 8 Pt at 2.82 Å [cuboctahedron]", "Pt4": "2 Fe at 2.74 Å, 8 Pt (2 at 2.74, 4 at 2.79 and 2 at 2.82 Å) and 2 Sc at 2.83 Å [cuboctahedron]"}, "shortest_distances_of_other_pairs_Å": {"Sc–Fe": 3.92, "Sc–Sc": 3.95, "Fe–Fe": 3.95}, "lowest_mixture_of_other_formulas": [{"formula": "ScPt3", "space_group": "Pm-3m", "share_of_atoms": 0.667, "formation_energy_eV_per_atom": -1.119, "structure_is_from": "the Materials Project"}, {"formula": "FePt3", "space_group": "Pm-3m", "share_of_atoms": 0.333, "formation_energy_eV_per_atom": -0.297, "structure_is_from": "the Materials Project"}], "energy_above_that_mixture_meV_per_atom": 4}, "run_times": {"relaxation_and_ground_state": ["The learned potential PET-OMat, first guess at the structure, which DFT may not use (12 atoms): 8 s on 4 vCPUs (Intel Xeon).", "Our DFT code, r²SCAN single point, 4 runs (12 atoms): from 19 s (50 k-points, spin-polarised) to 34 s (256 k-points, spin-polarised, light settings) on 4 vCPUs (AMD EPYC), summing to 1.7 min.", "Our DFT code, r²SCAN single point, 8 runs (spin-polarised): from 15 s (24 atoms, 128 k-points, light settings) to 79 s (48 atoms, 64 k-points, light settings) on 16 vCPUs, summing to 3.8 min.", "Our DFT code, r²SCAN relaxation, 3 runs (spin-polarised, 4 steps): from 14 s (12 atoms, 196 k-points) to 47 s (24 atoms, 243 k-points) on 16 vCPUs (AMD EPYC), summing to 86 s.", "Our DFT code, r²SCAN single point with band energies (12 atoms, 486 k-points, bands at 126 k-points, spin-polarised): 23 s on 16 vCPUs (AMD EPYC).", "Our DFT code, r²SCAN single point with density of states (12 atoms, 128 k-points, 1,024-point k-mesh for the density of states, spin-polarised): 16 s on 16 vCPUs (AMD EPYC).", "Our DFT code, r²SCAN+SOC single point with density of states (12 atoms, 128 k-points, 1,024-point k-mesh for the density of states): 42 s on 16 vCPUs (AMD EPYC).", "Together these used 1.9 vCPU-hours."]}}